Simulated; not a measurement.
{"formula": "Ni(VO)2(PO4)2·4H2O", "space_group": "I4/m", "property": "Bader charges", "method": {"name": "r²SCAN+U (U = 2.4 eV on Ni and 1 eV on V), with Bader's analysis of the density", "program": "our DFT code", "known_error": "In our tests on over 100 crystals, our DFT code's and VASP's mean charges of an element differed by 0.01 e in the median, and by about 0.3 e at most, in perchlorates, where our DFT code's match a calculation with all the electrons."}, "notes": ["Sites are numbered by element in the order of the structure's list, and are given only where an element's atoms differ by 0.05 e or more.", "A Bader charge is not an oxidation state: in a salt it's usually smaller, and in an alloy it also counts how the atoms share the space.", "Our own script averages the atoms' charges, and gives any maximum of the density on a bond between two like atoms of a non-metal or metalloid to those atoms.", "The remaining notes are on the crystal's structure and ground state.", "In our tests on oxides, the gap in r²SCAN with a U missed measured ones by 0.5 eV on average, and was about as often too wide as too narrow.", "r²SCAN+U can choose the wrong magnetic order, or give one to a crystal that really has none."], "caution": "The crystal's structure or ground state is in some doubt; see the notes after the results.", "structure": {"cell": {"a": 6.242, "c": 13.286}, "sites": [["Ni", "2a", 0, 0, 0], ["V", "4e", 0, 0, 0.2758], ["H", "16i", 0.1505, 0.3177, 0.4405], ["P", "4d", 0, 0.5, 0.25], ["O", "4e", 0, 0, 0.1551], ["O", "8h", 0.2005, 0.7407, 0], ["O", "16i", 0.0257, 0.3026, 0.3184]], "relaxed_in": "r²SCAN+U (U = 2.4 eV on Ni and 1 eV on V)", "starting_structure": "a calculated one from the Materials Project"}, "values": {"mean_charges_e": {"Ni": 1.44, "V": 2.18, "H": 0.64, "P": 3.89, "O": -1.33}, "charges_of_unlike_sites_e": {"O1": -0.9, "O2": -1.24, "O3": -1.49}, "mean_basin_volumes_Å3": {"Ni": 8.8, "V": 8.0, "H": 1.8, "P": 2.7, "O": 15.2}}, "ground_state": {"method": "r²SCAN+U", "program": "our DFT code", "energy_above_hull_meV_per_atom": 0, "magnetic_order": "ferromagnetic", "kind_of_order_is_decided_in_this_method": false}, "notes_on_the_results": {"notes": ["The remaining notes are on the crystal's structure and ground state.", "The magnetic order is undecided, since the lowest states are too close to rank with confidence.", "The gap depends on the order: in r²SCAN+U and on the same k-points, another state, with opposed spins and no net moment, has a gap that is 0.20 eV wider."]}, "run_times": {"this_property": ["Our DFT code, r²SCAN+U single point with Bader charges (27 atoms, 144 k-points, spin-polarised): 40 s on 16 vCPUs (AMD EPYC)."]}}